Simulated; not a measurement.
{"formula": "Sc4PdPt2Zn", "space_group": "R-3m", "property": "phonon-limited electrical resistivity", "method": {"name": "Harmonic phonons and their coupling to the electrons by linear response in r²SCAN, without spin–orbit coupling, and then the Boltzmann equation, whose result our own script scales to the converged plasma energy", "program": "dft", "known_error": "In our tests it gave 0.35 to 1.6 times the measured resistivities of 37 compounds, and typically 0.85 times."}, "notes": ["Pd and Pt are ordered here on sites with like surroundings, over which a real sample may mix them at random. The resistivity is the ordered model's. Scattering by disorder is left out, and can far outweigh the phonons', so the disordered alloy's may be many times higher.", "The mesh of phonons stands for a supercell 13 Å wide. The electrons' smearing of 0.4 eV, with which the phonons were calculated, can hide a weak charge-density wave. For the sums over the Fermi surface, the phonons and their coupling were interpolated onto a much denser mesh.", "The resistivity that is given without an axis is the inverse of the conductivity's mean over directions, the mean free path is a mean too, and the plasma energy a root mean square.", "Spin–orbit coupling is left out, which may matter with Pt.", "In our tests on 20 superconductors, λ in r²SCAN was typically 1.5 times the value inferred from experiment."], "caution": "Some of these results are doubtful; see the notes after them.", "structure": {"cell": {"a": 4.657, "c": 22.803}, "sites": [["Sc", "6c", 0, 0, 0.124], ["Sc", "6c", 0, 0, 0.374], ["Pd", "3a", 0, 0, 0], ["Pt", "6c", 0, 0, 0.2486], ["Zn", "3b", 0, 0, 0.5]], "relaxed_in": "r²SCAN", "starting_structure": "a calculated one from the Alexandria database"}, "values": {"resistivity_300K_microohm_cm": 27, "resistivity_by_axis_300K_microohm_cm": {"a": 26, "c": 31}, "resistivity_rise_300K_percent_per_K": 0.35, "resistivity_77K_microohm_cm": 5.8, "resistivity_of_8nm_wire_along_best_of_three_axes_300K_microohm_cm": 40, "current_weighted_mean_free_path_300K_nm": 4.6, "drude_lifetime_300K_fs": 7.8, "electronic_thermal_conductivity_by_wiedemann_franz_300K_W_per_m_K": 27, "plasma_energy_eV": 4.8, "plasma_energy_by_axis_eV": {"a": 4.9, "c": 4.5}, "root_mean_square_fermi_speed_1e6_m_per_s": 0.52, "states_of_both_spins_at_fermi_level_per_eV_per_atom": 0.59, "electron_phonon_coupling_lambda": 0.55, "transport_electron_phonon_coupling": 0.56, "phonon_energy_below_which_half_of_the_transport_coupling_lies_meV": 6.7, "phonon_energy_below_which_half_of_the_resistivity_at_77K_lies_meV": 6.2}, "ground_state": {"method": "r²SCAN", "program": "dft", "energy_above_hull_meV_per_atom": 3, "magnetic_order": "none"}, "notes_on_the_results": {"notes": ["A separate calculation in PBEsol, with spin–orbit coupling, gave 41 μΩ cm at 300 K, so either value may be well off.", "In μΩ cm, the resistivity is 1207 times the transport coupling, λ_tr, over the square of the plasma energy in eV, times 0.98 for how fully 300 K excites the phonons, and times 0.94 for the rest: the current favours the states that scatter least, and the bands change within kT of the Fermi level. The rise with temperature and the value at 77 K are by Ziman's formula, which at 77 K lay 10 to 80% above the full Boltzmann equation in our tests.", "The wire is a square one along a, the best of three directions at right angles, whose walls scatter every electron diffusely. Wires in other directions may differ: in our two tests on cubic metals, they gave up to 7% more in NiAl, and about twice as much in ReO₃.", "The mean free path isn't scaled to the converged plasma energy, and its convergence with the mesh for the Fermi surface wasn't checked. With an eighth of the points on the mesh for the Fermi surface, the resistivity comes out 3% lower, and changes by up to 3% along single directions, and the wire's differs by 1%. The full mesh's density of states is within 3% of the converged one. The phonons' own mesh wasn't refined. At q = (0, 0, 1.5) and q = (0.5, 0, 0.5) in the reciprocal axes of the cell that is given, where a distortion would double the primitive cell, the phonons are merely interpolated, so an instability there could be missed."]}, "run_times": {"this_property": ["r²SCAN single point, 2 runs (8 atoms): 8 s (64 k-points) and 26 s (784 k-points) on 4 vCPUs (Intel Xeon).", "r²SCAN relaxation (8 atoms, 256 k-points, 2 steps): 18 s on 4 vCPUs (Intel Xeon).", "r²SCAN DFPT electron–phonon coupling with its ground state, Boltzmann resistivity and Eliashberg equations (8 atoms, 432 k-points, 16-point q-mesh, 8,192-point fine k- and q-mesh): 12 min on 60 vCPUs (Intel Xeon).", "Together these used 12 vCPU-hours."]}}